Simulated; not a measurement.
{"material": "AuGa on SiGe(001)", "family": "metallic compounds on silicon and germanium", "design": {"semiconductor": "SiGe", "face": "(001)", "contact": "AuGa"}, "name": "AuGa on SiGe(001)", "semiconductor": "SiGe", "semiconductor_face": "(001)", "contact": "AuGa", "contact_structure": "relaxed from COD 9008926", "contact_space_group": "Pnma", "spin": "none, so any magnetic order is left out", "terminating_element": null, "segregated_element": null, "method": "Periodic cells of alternating semiconductor and contact, each with two interfaces and its own orientation of the contact, which takes the strain. The learned potential PET-MAD chose each cell's endings and arrangement. Our DFT code then relaxed all but the semiconductor's middle in r²SCAN (PAW, 480 eV). A barrier joins r²SCAN's Fermi level to the bulk's HSE06 band edges through the electrostatic potential in that middle, with spin–orbit coupling in the valence edge. It and the interface energy are means of the cell's two interfaces. The interface energy is against the bulk semiconductor and the strained contact, whose strain energy is the learned potential's, at the chemical potentials given, which are in the middle of any range that is left free, and against the pure element for any added atoms. That with no reservoir has each cell at the potentials that favour it least, of those that the two crystals allow. A relaxation has settled once its forces are under 0.12 eV/Å and the next step promises under 0.03 eV, or once they are under 0.35 eV/Å and two steps have gained under 0.03 eV.", "check_against_measurements": {"summary": "This method failed its comparison with measurements on such contacts. Against published barriers of 12 compound contacts on Si and Ge, half of them sputtered nitrides and most with one reading, it was 0.30 eV off (root mean square). The difference between two contacts was 0.36 eV off, which is worse than the 0.26 eV of predicting none, and had the right sign in only 7 of 18 pairs that differ by 0.2 eV or more. Three of the nitrides, including the worst miss, had an amorphous layer at the interface, which the calculation lacks, but it fails without them too. SiGe and interface energies are unchecked. So these values are this method's, and aren't known to be a real contact's.", "properties": {}}, "notes": ["with one cell, the barrier is that of the arrangement found, and another search could give a different one", "every interface is clean and at 0 K; the search lets the outer 3 to 4 Å of each crystal mix, which for a reactive metal can take up most or all of the contact, as that may be only 11 Å thick", "the search is short and can miss the lowest arrangement, and the barriers have no image lowering or band bending", "the k-mesh is shifted to leave out the zone's centre, so states at a band's very edge aren't sampled; a negative barrier means that the Fermi level lies in the band, and its size is rough", "VASP supplied the band edges' small steps from the k-mesh to the true extrema, and the spin–orbit shift", "SiGe is an ordered crystal, which stands for the alloy with equal parts"], "electron_barrier_eV": 0.82, "hole_barrier_eV": 0.22, "hse06_band_gap_eV": 1.03, "interface_energy_J_per_m2": 0.76, "interface_energy_with_no_reservoir_J_per_m2": 0.79, "values_are": "means over the cells", "cells_without_a_result": 0, "barrier_standard_error_eV": 0.14, "barrier_standard_error_is": "from the 0.14 eV by which such a contact's cells usually scatter", "chemical_potentials_against_the_elements_eV": {"Si": 0.01, "Ge": 0.01, "Au": -0.22, "Ga": -0.22}, "cells": [{"contact_face": "(010)", "contact_strains_percent": [0.1, -2.4], "area_angstrom2": 76.9, "formula": "Au32Ga31Ge40Si39", "electron_barrier_eV": 0.82, "hole_barrier_eV": 0.22, "interface_energy_J_per_m2": 0.76, "k_mesh": [4, 4, 1], "largest_force_eV_per_angstrom": 0.052, "relaxation_settled": true, "thickest_mixed_layer_angstrom": 0.1, "contact_atoms": 63, "contact_atoms_over_3.6_angstrom_from_the_semiconductors": 43, "structure_from_the_learned_potential": {"lattice_angstrom": [[3.921, 7.841, 0.0], [-7.841, 3.921, 0.0], [4.313, 0.221, 37.106]], "species": ["Au", "Ga", "Au", "Au", "Ga", "Ga", "Au", "Ga", "Au", "Ga", "Au", "Ga", "Au", "Au", "Ga", "Ge", "Ge", "Ge", "Ge", "Ge", "Si", "Si", "Si", "Si", "Si", "Ge", "Ge", "Ge", "Ge", "Ge", "Si", "Si", "Si", "Si", "Si", "Ge", "Ge", "Ge", "Ge", "Ge", "Si", "Si", "Si", "Si", "Si", "Ge", "Ge", "Ge", "Ge", "Ge", "Si", "Si", "Si", "Si", "Si", "Ge", "Ge", "Ge", "Ge", "Ge", "Si", "Si", "Si", "Si", "Si", "Ge", "Ge", "Ge", "Ge", "Ge", "Si", "Si", "Si", "Si", "Si", "Ge", "Ge", "Ge", "Ge", "Ge", "Si", "Si", "Si", "Si", "Si", "Ge", "Ge", "Ge", "Ge", "Ge", "Ga", "Si", "Si", "Si", "Si", "Ga", "Au", "Ga", "Au", "Au", "Au", "Ga", "Ga", "Ga", "Au", "Au", "Au", "Ga", "Ga", "Au", "Au", "Au", "Ga", "Ga", "Au", "Au", "Ga", "Ga", "Au", "Au", "Ga", "Ga", "Ga", "Ga", "Au", "Au", "Au", "Au", "Ga", "Ga", "Au", "Au", "Ga", "Ga", "Au", "Au", "Ga", "Ga", "Ga", "Ga", "Au", "Au"], "cartesian_positions_angstrom": [[-0.106, 5.73, -14.217], [-0.389, 3.119, -14.196], [-4.571, 9.85, -14.072], [-2.782, 3.932, -14.05], [1.414, 7.871, -13.994], [-4.336, 6.01, -13.887], [-5.815, 3.604, -13.794], [-2.013, 8.813, -13.564], [-6.601, 5.969, -12.475], [1.364, 4.683, -12.455], [-1.759, 1.784, -12.306], [-3.993, 11.558, -12.117], [-4.016, 7.833, -12.09], [-0.415, 7.506, -11.985], [-4.024, 3.768, -11.801], [-0.098, 9.536, -10.498], [-3.9, 5.886, -10.496], [-3.942, 9.765, -10.409], [0.05, 5.49, -10.319], [-0.014, 2.803, -10.301], [-2.027, 1.981, -9.116], [-5.859, 5.968, -9.062], [-1.982, 5.843, -9.045], [-1.989, 9.777, -9.04], [1.995, 5.855, -8.968], [-5.909, 3.947, -7.696], [1.987, 7.873, -7.672], [-2.025, 3.9, -7.628], [-1.939, 7.823, -7.647], [-5.833, 7.842, -7.561], [0.023, 7.847, -6.26], [-3.968, 3.926, -6.246], [-3.876, 7.833, -6.217], [0.002, 0.007, -6.257], [-0.019, 3.913, -6.254], [-3.921, 1.96, -4.852], [-3.921, 5.881, -4.852], [-3.921, 9.802, -4.852], [0.0, 1.96, -4.852], [0.0, 5.881, -4.852], [1.96, 5.881, -3.465], [-1.96, 1.96, -3.465], [-1.96, 5.881, -3.465], [-1.96, 9.802, -3.465], [-5.881, 5.881, -3.465], [1.96, 7.841, -2.079], [-1.96, 3.921, -2.079], [-1.96, 7.841, -2.079], [-5.881, 3.921, -2.079], [1.96, 3.921, -2.079], [-3.921, 7.841, -0.693], [0.0, 0.0, -0.693], [0.0, 3.921, -0.693], [0.0, 7.841, -0.693], [-3.921, 3.921, -0.693], [-3.921, 9.802, 0.693], [0.0, 1.96, 0.693], [0.0, 5.881, 0.693], [-3.921, 1.96, 0.693], [-3.921, 5.881, 0.693], [-1.96, 5.881, 2.079], [-1.96, 9.802, 2.079], [-5.881, 5.881, 2.079], [1.96, 5.881, 2.079], [-1.96, 1.96, 2.079], [-1.96, 7.841, 3.465], [-5.881, 3.921, 3.465], [1.96, 3.921, 3.465], [1.96, 7.841, 3.465], [-1.96, 3.921, 3.465], [0.0, 3.921, 4.852], [0.0, 7.841, 4.852], [-3.921, 3.921, 4.852], [-3.921, 7.841, 4.852], [0.0, 0.0, 4.852], [-0.002, 5.883, 6.261], [-3.946, 1.958, 6.217], [-3.862, 5.88, 6.236], [-3.961, 9.802, 6.27], [0.009, 1.956, 6.243], [-5.822, 5.886, 7.594], [-1.994, 1.902, 7.6], [-1.977, 9.801, 7.618], [-1.931, 5.883, 7.702], [1.913, 5.885, 7.709], [-5.842, 3.932, 8.958], [-1.904, 3.841, 9.013], [-1.976, 7.889, 9.058], [-5.876, 7.804, 9.053], [1.884, 7.854, 9.093], [-0.003, 0.553, 10.346], [0.022, 3.069, 10.369], [-3.899, 3.918, 10.391], [-3.935, 8.086, 10.471], [-0.057, 8.034, 10.496], [-3.923, 6.03, 11.658], [-3.895, 10.006, 11.919], [-0.167, 6.188, 12.035], [-1.608, 3.977, 12.059], [-4.104, 2.092, 12.02], [1.513, 4.218, 12.155], [-6.0, 3.949, 12.215], [-2.193, 8.784, 13.58], [-0.11, 2.87, 13.864], [-2.314, 6.161, 13.756], [-0.395, 0.332, 13.813], [-5.451, 5.884, 13.831], [-3.579, 3.802, 13.92], [2.117, 6.003, 13.887], [0.298, 7.926, 13.991], [-1.599, 3.942, 15.76], [-3.571, 9.796, 15.627], [-0.232, 6.129, 15.734], [-6.13, 4.19, 15.712], [1.582, 4.163, 15.682], [-4.357, 2.212, 15.808], [-3.814, 7.154, 15.615], [-1.886, 1.284, 15.68], [-5.473, 5.931, 17.546], [0.422, 7.862, 17.585], [-0.077, 2.907, 17.581], [-2.061, 8.799, 17.521], [-3.684, 3.982, 17.564], [2.214, 5.884, 17.541], [-2.295, 6.176, 17.537], [-0.345, 0.26, 17.536], [-1.619, 3.95, 19.431], [-3.587, 9.799, 19.394], [-0.219, 6.135, 19.414], [-6.125, 4.16, 19.367], [1.563, 4.167, 19.399], [-4.298, 2.233, 19.38], [-3.81, 7.145, 19.409], [-1.855, 1.298, 19.409], [-5.509, 5.884, 21.169], [0.442, 7.892, 21.231], [-0.143, 2.905, 21.311], [-1.971, 8.812, 21.187], [-3.644, 3.976, 21.248], [2.151, 5.904, 21.232], [-2.22, 6.155, 21.301], [-0.381, 0.317, 21.282]]}, "structure_relaxed_in_r2scan": {"lattice_angstrom": [[3.921, 7.841, 0.0], [-7.841, 3.921, 0.0], [4.297, 0.202, 37.078]], "species": ["Au", "Ga", "Au", "Au", "Ga", "Ga", "Au", "Ga", "Au", "Ga", "Au", "Ga", "Au", "Au", "Ga", "Ge", "Ge", "Ge", "Ge", "Ge", "Si", "Si", "Si", "Si", "Si", "Ge", "Ge", "Ge", "Ge", "Ge", "Si", "Si", "Si", "Si", "Si", "Ge", "Ge", "Ge", "Ge", "Ge", "Si", "Si", "Si", "Si", "Si", "Ge", "Ge", "Ge", "Ge", "Ge", "Si", "Si", "Si", "Si", "Si", "Ge", "Ge", "Ge", "Ge", "Ge", "Si", "Si", "Si", "Si", "Si", "Ge", "Ge", "Ge", "Ge", "Ge", "Si", "Si", "Si", "Si", "Si", "Ge", "Ge", "Ge", "Ge", "Ge", "Si", "Si", "Si", "Si", "Si", "Ge", "Ge", "Ge", "Ge", "Ge", "Ga", "Si", "Si", "Si", "Si", "Ga", "Au", "Ga", "Au", "Au", "Au", "Ga", "Ga", "Ga", "Au", "Au", "Au", "Ga", "Ga", "Au", "Au", "Au", "Ga", "Ga", "Au", "Au", "Ga", "Ga", "Au", "Au", "Ga", "Ga", "Ga", "Ga", "Au", "Au", "Au", "Au", "Ga", "Ga", "Au", "Au", "Ga", "Ga", "Au", "Au", "Ga", "Ga", "Ga", "Ga", "Au", "Au"], "cartesian_positions_angstrom": [[-0.108, 5.744, -14.223], [-0.378, 3.148, -14.206], [-4.586, 9.845, -14.062], [-2.778, 3.978, -14.043], [1.444, 7.853, -13.963], [-4.384, 6.038, -13.895], [-5.833, 3.621, -13.753], [-2.029, 8.817, -13.491], [-6.619, 6.0, -12.458], [1.37, 4.71, -12.418], [-1.756, 1.844, -12.339], [-3.976, 11.566, -12.092], [-4.02, 7.849, -12.078], [-0.34, 7.492, -11.971], [-4.012, 3.752, -11.797], [-0.075, 9.515, -10.474], [-3.891, 5.885, -10.496], [-3.958, 9.782, -10.388], [0.036, 5.446, -10.294], [-0.041, 2.779, -10.272], [-2.019, 1.96, -9.067], [-5.858, 5.959, -9.066], [-1.985, 5.854, -9.035], [-1.986, 9.77, -9.037], [1.973, 5.853, -8.95], [-5.904, 3.943, -7.698], [1.98, 7.856, -7.641], [-2.025, 3.906, -7.623], [-1.943, 7.824, -7.636], [-5.837, 7.832, -7.561], [0.013, 7.849, -6.248], [-3.968, 3.929, -6.243], [-3.881, 7.831, -6.213], [0.009, 0.0, -6.252], [-0.018, 3.912, -6.252], [-3.921, 1.96, -4.852], [-3.921, 5.881, -4.852], [-3.921, 9.802, -4.852], [0.0, 1.96, -4.852], [0.0, 5.881, -4.852], [1.96, 5.881, -3.465], [-1.96, 1.96, -3.465], [-1.96, 5.881, -3.465], [-1.96, 9.802, -3.465], [-5.881, 5.881, -3.465], [1.96, 7.841, -2.079], [-1.96, 3.921, -2.079], [-1.96, 7.841, -2.079], [-5.881, 3.921, -2.079], [1.96, 3.921, -2.079], [-3.921, 7.841, -0.693], [0.0, 0.0, -0.693], [0.0, 3.921, -0.693], [0.0, 7.841, -0.693], [-3.921, 3.921, -0.693], [-3.921, 9.802, 0.693], [0.0, 1.96, 0.693], [0.0, 5.881, 0.693], [-3.921, 1.96, 0.693], [-3.921, 5.881, 0.693], [-1.96, 5.881, 2.079], [-1.96, 9.802, 2.079], [-5.881, 5.881, 2.079], [1.96, 5.881, 2.079], [-1.96, 1.96, 2.079], [-1.96, 7.841, 3.465], [-5.881, 3.921, 3.465], [1.96, 3.921, 3.465], [1.96, 7.841, 3.465], [-1.96, 3.921, 3.465], [0.0, 3.921, 4.852], [0.0, 7.841, 4.852], [-3.921, 3.921, 4.852], [-3.921, 7.841, 4.852], [0.0, 0.0, 4.852], [-0.004, 5.891, 6.25], [-3.947, 1.96, 6.214], [-3.88, 5.88, 6.242], [-3.962, 9.798, 6.264], [0.009, 1.955, 6.25], [-5.833, 5.879, 7.613], [-1.997, 1.904, 7.586], [-1.978, 9.806, 7.609], [-1.936, 5.884, 7.676], [1.91, 5.887, 7.693], [-5.832, 3.917, 8.981], [-1.892, 3.845, 8.986], [-1.969, 7.884, 9.04], [-5.9, 7.819, 9.06], [1.9, 7.854, 9.077], [-0.003, 0.555, 10.341], [-0.012, 3.064, 10.366], [-3.866, 3.899, 10.389], [-3.923, 8.071, 10.445], [-0.048, 8.014, 10.468], [-3.918, 6.022, 11.661], [-3.89, 10.017, 11.868], [-0.215, 6.162, 12.015], [-1.623, 3.921, 12.096], [-4.121, 2.06, 12.002], [1.533, 4.208, 12.094], [-6.0, 3.993, 12.237], [-2.155, 8.786, 13.497], [-0.077, 2.861, 13.862], [-2.285, 6.162, 13.75], [-0.418, 0.325, 13.784], [-5.422, 5.914, 13.839], [-3.589, 3.798, 13.916], [2.114, 5.991, 13.839], [0.351, 7.927, 13.973], [-1.587, 3.936, 15.75], [-3.568, 9.769, 15.546], [-0.228, 6.136, 15.708], [-6.149, 4.173, 15.661], [1.576, 4.164, 15.666], [-4.352, 2.214, 15.799], [-3.802, 7.163, 15.588], [-1.888, 1.279, 15.674], [-5.462, 5.921, 17.524], [0.45, 7.854, 17.556], [-0.06, 2.908, 17.58], [-2.052, 8.834, 17.503], [-3.678, 3.996, 17.552], [2.243, 5.881, 17.509], [-2.285, 6.214, 17.518], [-0.322, 0.266, 17.525], [-1.636, 3.929, 19.392], [-3.601, 9.794, 19.397], [-0.22, 6.136, 19.391], [-6.151, 4.164, 19.363], [1.562, 4.174, 19.404], [-4.302, 2.245, 19.359], [-3.819, 7.146, 19.415], [-1.863, 1.273, 19.394], [-5.521, 5.867, 21.182], [0.446, 7.89, 21.207], [-0.158, 2.937, 21.322], [-1.963, 8.827, 21.178], [-3.634, 3.959, 21.255], [2.148, 5.923, 21.226], [-2.213, 6.15, 21.273], [-0.407, 0.355, 21.309]]}}], "run_times": ["structure search with the learned potential PET-MAD (142 atoms): 851 s on 16 vCPUs (AMD EPYC).", "r²SCAN relaxation in our DFT code (142 atoms): 482 s on 16 vCPUs (Intel Xeon).", "r²SCAN single point in our DFT code (142 atoms): 669 s on 16 vCPUs (AMD EPYC)."]}